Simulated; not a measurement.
{"formula": "Sr2Al3Si", "space_group": "R-3m", "property": "optical response and colour of a metal", "method": {"name": "r²SCAN", "program": "dft", "known_error": "In our tests on 21 metals, its reflectance near 633 nm missed the measured one by 4 percentage points in the median, but by 19 to 28 in copper, TiN and AuAl₂, and in an earlier test by 38 in VN."}, "notes": ["The spectrum is that of independent particles, without local fields or spin–orbit coupling. The free electrons' damping isn't calculated, but taken as 0.1 eV. The transitions between bands are smeared by 0.1 eV, and their lifetimes, which would smooth peaks and dips, are left out.", "A reflectance is a flat surface's at normal incidence, and the colour is that of its mirror reflection in daylight. They and ε are means over polarisations. The film is free-standing and has that mean ε, and the sunlight is AM1.5G. The sphere is far smaller than the wavelength, and a value for a range is a mean over photon energy.", "The lowest plasmon is taken as the first energy at which ε₁ rises through zero with an ε₂ under 2, or under 5 if that zero is sharp. The strongest peak of energy loss can lie far higher. Over 8 eV ε₁ often grazes zero, so the plasmon can be many eV wide, and another zero could have counted. Its energy hasn't been tested against measurement."], "values": {"unscreened_plasma_energy_of_free_electrons_eV": 4.42, "least_unscreened_plasma_energy_over_polarisations_eV": 4.02, "polarisation_of_plasmon_and_onset": "across c", "lowest_plasmon_eV": 13.04, "interband_onset_eV": null, "reflectance_percent": {"450 nm": 55, "550 nm": 60, "633 nm": 63, "650 nm": 64}, "permittivity_at_633_nm": {"ε1": -8.6, "ε2": 22}, "interband_ε2": {"0.5 eV": 43, "0.75 eV": 41, "1 eV": 41, "1.25 eV": 34, "1.5 eV": 33, "2 eV": 21, "3 eV": 14, "5 eV": 6.3}, "plasmonic_quality_−ε1/ε2_at_633_nm": 0.39, "colour_CIELAB": {"L*": 82, "a*": 1, "b*": 4, "C*": 5}, "sunlight_absorbed_by_an_opaque_piece_percent": 37, "daylight_through_a_10_nm_film_percent": 23, "width_of_hyperbolic_range_eV": 0.0, "absorption_of_a_small_sphere_in_water_um2_per_um3": {"400 to 700 nm": 16, "700 to 1350 nm": 4.3}, "mean_interband_ε2_from_800_to_2500_nm": 38}, "structure": {"cell": {"a": 5.666, "c": 14.505}, "sites": [["Sr", "6c", 0, 0, 0.3735], ["Al", "9d", 0.5, 0, 0.5], ["Si", "3a", 0, 0, 0]], "relaxed_in": "r²SCAN", "starting_structure": "a guess, made by putting other elements into a known structure and scaling its cell"}, "ground_state": {"method": "r²SCAN", "program": "dft", "energy_above_hull_meV_per_atom": 97, "magnetic_order": "none"}, "notes_on_the_results": {"notes": ["The free electrons' plasma energy is 4.42 eV (4.6 across c and 4.0 along c). The plasmon is given for light polarised across c, where the crystal conducts best. With the transitions between bands, the lowest plasmon lies at 13.04 eV, where that polarisation's ε₁ rises through zero and ε₂, with the free electrons' part, is 0.18.", "For light polarised across c, the ε₂ of the transitions between bands is already over 1 at 0.3 eV, the lowest energy that is looked at, so no onset is given. A clear window, in which it stays under 1 just above the plasmon, is looked for only where the plasmon lies under 5 eV.", "At 633 nm, depending on the polarisation, it reflects 61% across c and 68% along c, a contrast of 7 points.", "The absorption of a small sphere of it in water has no strong, clear peak between 0.5 and 5 eV, but rises to 74 μm² per μm³ by 5 eV. The sphere's plasmon needs ε₁ near −3.5 and a small ε₂.", "From 0.56 eV to 1.12 eV, ε₁ is negative for one polarisation and positive for another. But to count as hyperbolic it has to be larger in size than ε₂ in both, and no such range is 0.05 eV wide. Within that stretch it comes nearest at 0.72 eV, where ε is −15 + 40i across c and 18 + 53i along c.", "The remaining notes are on the crystal's structure and ground state.", "Another structure of this formula, one from Alexandria in space group Pmm2, lies 83 meV per atom below the crystal."]}, "run_times": {"this_property": ["r²SCAN single point with independent-particle optics (6 atoms, 448 k-points, 67 bands, k·p interpolation between the k-points): 36 s on 4 vCPUs (AMD EPYC)."]}}